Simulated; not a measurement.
{"formula": "C20H12ClFO2S", "space_group": "P-1", "property": "band gap", "method": {"name": "HSE06, without phonons or spin–orbit coupling, but for the values that name the coupling", "program": "dft", "known_error": ""}, "notes": ["Coordinates of k are in the reciprocal axes of the conventional cell."], "structure": {"cell": {"a": 8.248, "b": 9.231, "c": 11.003, "alpha": 73.64, "beta": 84.69, "gamma": 72.71}, "sites": [["C", "2i", 0.0089, 0.4302, 0.2852], ["C", "2i", 0.0167, 0.9779, 0.1939], ["C", "2i", 0.0298, 0.9392, 0.715], ["C", "2i", 0.1097, 0.0509, 0.8632], ["C", "2i", 0.1116, 0.2914, 0.2647], ["C", "2i", 0.1154, 0.5287, 0.6191], ["C", "2i", 0.1244, 0.6347, 0.5008], ["C", "2i", 0.1459, 0.4954, 0.1053], ["C", "2i", 0.2009, 0.3307, 0.1473], ["C", "2i", 0.1984, 0.8867, 0.6781], ["C", "2i", 0.2048, 0.5825, 0.9959], ["C", "2i", 0.2299, 0.3776, 0.6452], ["C", "2i", 0.245, 0.591, 0.4117], ["C", "2i", 0.2787, 0.9975, 0.8285], ["C", "2i", 0.32, 0.2465, 0.0749], ["C", "2i", 0.3235, 0.916, 0.7359], ["C", "2i", 0.3262, 0.4985, 0.9258], ["C", "2i", 0.3557, 0.4404, 0.4418], ["C", "2i", 0.3513, 0.3318, 0.5571], ["C", "2i", 0.3809, 0.334, 0.9663], ["H", "2i", 0.0349, 0.7511, 0.4762], ["H", "2i", 0.0764, 0.1165, 0.9339], ["H", "2i", 0.1495, 0.9372, 0.1688], ["H", "2i", 0.161, 0.7099, 0.9662], ["H", "2i", 0.224, 0.2951, 0.736], ["H", "2i", 0.2532, 0.6714, 0.32], ["H", "2i", 0.2323, 0.8238, 0.6055], ["H", "2i", 0.3757, 0.0226, 0.8722], ["H", "2i", 0.3644, 0.1195, 0.1039], ["H", "2i", 0.3797, 0.5596, 0.8403], ["H", "2i", 0.4426, 0.216, 0.5781], ["H", "2i", 0.4553, 0.878, 0.7076], ["O", "2i", 0.0287, 0.5549, 0.1876], ["O", "2i", 0.2989, -0.0034, 0.3284], ["S", "2i", 0.1318, 0.0974, 0.3613], ["Cl", "2i", 0.4639, 0.7653, 0.1236], ["F", "2i", 0.4733, 0.3979, 0.355]], "relaxed_in": "r²SCAN+rVV10", "starting_structure": "a measured one from the Crystallography Open Database"}, "values": {"band_gap_eV": 3.21, "gap_type": "indirect", "valence_top_at": "Γ", "conduction_bottom_at": "zone-boundary point k = (0, 0.5, 0.5)", "least_direct_gap_eV": 3.31, "least_direct_gap_at": "zone-boundary point k = (0, 0.5, 0)", "band_gap_with_spin_orbit_eV": 3.21}, "ground_state": {"method": "r²SCAN+rVV10", "program": "dft", "energy_above_hull_meV_per_atom": 268, "band_gap_eV": 2.56, "magnetic_order": "none"}, "notes_on_the_results": {"notes": ["Spin–orbit coupling doesn't change the gap in r²SCAN on this structure, and so is taken not to change HSE06's.", "The remaining notes are on the crystal's structure and ground state.", "Its volume ends 5% smaller than in the measured structure from which it began. The calculation leaves out thermal and zero-point expansion."]}, "run_times": {"this_property": ["HSE06 single point with band energies (74 atoms, 12 k-points, bands at 7 k-points): 62 s on 32 vCPUs (Intel Xeon).", "r²SCAN single point, 2 runs (74 atoms): 11 s (18 k-points) and 59 s (60 k-points) on 16 vCPUs.", "r²SCAN single point with band energies, 3 runs (74 atoms, 18 k-points): from 33 s (bands at 53 k-points) to 78 s (bands at 94 k-points) on 16 vCPUs (Intel Xeon), summing to 2.4 min.", "r²SCAN+SOC single point with band energies (74 atoms, 18 k-points, with a search for the band edges over many further k-points): 59 s on 16 vCPUs (Intel Xeon).", "Together these used 1.8 vCPU-hours.", "Of these, the runs added for a study of the band edges with spin–orbit coupling (methods run: r²SCAN, r²SCAN+SOC) used 73 vCPU-minutes.", "A calculation may also rest on runs that weren't added for it."]}}